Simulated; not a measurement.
{"formula": "NaPO3", "space_group": "P-1", "property": "point defect", "of": {"defect": "Na vacancy", "site": ["Na", "2i", 0.0551, 0.2516, 0.2799]}, "method": {"name": "r²SCAN supercell at one k-point, searched from several starting structures in PBEsol, corrected for its size, and set against HSE06's band edges", "program": "VASP 6.6.1, with our DFT code for the band edges and the permittivity, and pydefect 0.10.1 for the correction", "known_error": "This sort of defect wasn't checked systematically, but donors' levels deeper than 0.1 eV were 0.4 eV from measured ones on average, and anion vacancies' 0.6 eV, and localised holes were up to 0.8 eV too deep; formation energies were 0.5 eV off for Schottky and Frenkel pairs, nearly all in halides, and a like calculation of neutral oxygen vacancies was 0.8 eV off."}, "notes": ["The remaining notes are on the crystal's structure and ground state.", "The gap in r²SCAN is typically 20 to 30% too narrow, by our tests."], "caution": "Some of these results are doubtful; see the notes after them.", "structure": {"cell": {"a": 7.017, "b": 7.066, "c": 7.832, "alpha": 93.61, "beta": 103.12, "gamma": 90.01}, "sites": [["Na", "2i", 0.0551, 0.2516, 0.2799], ["Na", "2i", 0.256, 0.4769, 0.0148], ["Na", "2i", 0.4215, 0.7434, 0.7017], ["P", "2i", 0.0405, 0.7369, 0.3187], ["P", "2i", 0.2806, 0.9461, 0.1162], ["P", "2i", 0.3792, 0.2644, 0.6784], ["O", "2i", 0.0431, 0.5623, 0.2016], ["O", "2i", 0.1271, 0.7334, 0.5099], ["O", "2i", 0.132, 0.9133, 0.2424], ["O", "2i", 0.1772, 0.1839, 0.7105], ["O", "2i", 0.2424, 0.8062, 0.962], ["O", "2i", 0.2755, 0.1541, 0.0956], ["O", "2i", 0.3658, 0.2694, 0.4873], ["O", "2i", 0.4415, 0.4381, 0.7968], ["O", "2i", 0.4893, 0.9124, 0.247]], "relaxed_in": "r²SCAN", "starting_structure": "a calculated one from the Materials Project"}, "values": {"host_band_gap_eV": 7.2, "stable_charges": [0, -1], "further_charges_may_be_stable": true, "transition_levels": [{"charges": "0/-1", "above_valence_band_eV": 2.24, "below_conduction_band_eV": 4.96, "kind": "hole localised at the defect"}], "formation_energy_with_fermi_level_at_valence_band_top_eV": {"0": 1.0, "-1": 3.24}, "formation_energy_with_fermi_level_in_mid_gap_eV": -0.36, "growth_for_these_energies": {"favours_the_defect": "most", "chemical_potentials_from_elements_at_0_K_eV": {"Na": -4.07}, "in_equilibrium_with": ["O₂ gas at 1000 K and 1 bar", "solid P₂O₅ from the Materials Project"]}, "opposite_growth": {"chemical_potentials_from_elements_at_0_K_eV": {"Na": -2.07}, "in_equilibrium_with": ["elemental P", "solid Na₅P₃O₁₀ from the Materials Project"], "adds_to_formation_energy_eV": 2.0}, "unpaired_electrons": {"0": 1, "-1": 0}, "capture_of_a_carrier": {"charge_before": 0, "captures": "electron", "zero_phonon_line_eV": 4.96, "relaxation_energy_eV": 1.56, "mean_phonon_energy_meV": 92, "huang_rhys_factor": 17.0, "classical_barrier_to_nonradiative_capture_eV": 1.86, "emission_peak_if_radiative_eV": 3.41, "emission_width_at_300_K_eV": 0.92}}, "ground_state": {"method": "r²SCAN", "program": "our DFT code", "energy_above_hull_meV_per_atom": 0, "magnetic_order": "none"}, "notes_on_the_results": {"notes": ["Charges from +1 to −1 were calculated, in a supercell of 90 atoms whose images lie 10.0 Å apart. There, at one mean-value k-point, away from Γ, VASP relaxed eight defect structures with PBEsol, and then, with r²SCAN, the best at each charge that the defect held. A relaxation stops, often at its first step in the second functional, once it is predicted to gain under 4 meV more in the first or 8 meV in the second, and that gain is counted. One that runs out of steps may have up to 50 meV left. The size correction (after Kumagai and Oba) uses a static permittivity of 4.6 to 5.8 by axis. Of three sites it is on the one that is lowest at a charge of −1, by 0.03 and 0.20 eV in PBEsol. Its other charges were started only there, and on another site its levels may differ.", "Aligned by the mean electrostatic potential, HSE06's valence-band top lies 0.85 eV below r²SCAN's, and its conduction-band bottom 0.33 eV above r²SCAN's, whose gap is 6.02 eV with the supercell's settings. Unless it is said below, a deep level stays put while those edges move, so its depth changes by that edge's shift.", "At the level (0/−1) the hole is localised on a single O (one with 1 Na and 1 P neighbours). Its energy is taken from the orbital that it empties, in the distorted cell with that orbital filled, since r²SCAN would spread it out, and moves with the valence-band top from r²SCAN to HSE06. It isn't known whether the defect can turn positive, since no starting structure put a second hole into the first one's distortion.", "At a charge of −1, its 6 nearest O (at first 2.30 to 2.49 Å away) move by up to 0.3 Å outwards. At a charge of 0 the defect has the localised hole. 74% of its orbital is on one O, with 20% on another O nearby. The first O's bond to P, of 1.46 Å, lengthens by 0.08 Å, and its bond to Na, of 2.23 Å, lengthens by 0.25 Å. The O moves 0.21 Å relative to those neighbours.", "At a charge of 0 the defect can capture an electron from the conduction-band bottom, which frees 4.96 eV. The atoms then move, by 2.1 amu^½ Å in mass-weighted distance, and give 1.56 eV to phonons, so the emission peaks at 3.41 eV. Of that relaxation, 0.42 eV is the correction for the cell's size, mostly for the ions' polarisation beyond it. The motion and its forces are only those within the cell. By the forces that set off that motion, the phonons' mean energy is 92 meV, and so the Huang–Rhys factor is 17. That makes the band 0.89 eV wide at half its height in the cold, and 0.92 eV at 300 K. The two states' parabolas cross 1.9 eV up, which is the classical barrier to capture without light. Any error in HSE06's gap passes into these energies. Stiff modes rule the phonons' mean energy, so the Huang–Rhys factor is a lower bound. The electron is taken from its band's edge, though by this method it first traps itself in this crystal, by 1.59 eV, which would lower the zero-phonon line by as much. In our tests in GaN, this method's emission peaks were 0.15 to 0.9 eV too low.", "By this method a hole also traps itself in the perfect crystal, by 1.30 eV, so no more than the rest of its depth binds it to the defect.", "O₂ is taken as no richer than at 1000 K and 1 bar, and all else is at 0 K. With the Fermi level less than 3.96 eV below the conduction-band bottom its energy is below zero, so it would form until it had pushed the Fermi level back.", "HSE06 often makes so wide a gap too narrow, by a few tenths of an eV or, in the widest, by over 2 eV, so levels may lie further from one edge or both than is given, and one just inside the true gap may be missed. The edges' error also passes into the formation energies of charged states, and of those with a shallow or localised carrier."]}, "run_times": {"this_property": ["Our DFT code, r²SCAN single point (30 atoms, 24 k-points): 26 s on 4 vCPUs (Intel Xeon Platinum 8259CL).", "Our DFT code, HSE06 single point with band energies (30 atoms, 18 k-points, bands at 1 k-point): 1.8 min on 16 vCPUs (AMD EPYC).", "Our DFT code, r²SCAN single point with band energies (30 atoms, 48 k-points, bands at 4 k-points): 10 s on 16 vCPUs (AMD EPYC).", "Our DFT code, r²SCAN DFPT Γ-point phonons, permittivity and Born charges with their ground state (30 atoms, 24 k-points, further k-points of its own for the field's response): 53 s on 16 vCPUs (AMD EPYC).", "pydefect, finite-size charge corrections, 16 runs: 2 to 7 s each on 4 vCPUs, summing to 51 s.", "Its runs, timed or not, include those on the perfect crystal, and any on an element, but not those behind its hull of competing phases."]}}